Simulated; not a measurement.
{"title": "A matched pair for the selective deposition of HfO₂: HfCp(NMe₂)₃, with no inhibitor, on NiAl(110) and on SiO₂", "precursor": "HfCp(NMe₂)₃ [(cyclopentadienyl)tris(dimethylamido)hafnium]", "series": ["Selective deposition: HfCp(NMe₂)₃ [(cyclopentadienyl)tris(dimethylamido)hafnium], with no inhibitor, on two surfaces. The first is each member in turn, and the second is amorphous SiO₂ with 4.1 OH per nm²", "Selective deposition: each precursor, with no inhibitor, on two surfaces. The first is bare NiAl(110), and the second is amorphous SiO₂ with 4.1 OH per nm²"], "method": "Plane-wave PAW DFT, on periodic slabs. Learned potentials quenched any glass and proposed the poses and paths, and r²SCAN+rVV10 refined the lowest, so it gives the structures, bond lengths and charges. The other functionals' energies are single points on those structures, with hybrids only where the slab has a gap. A lower pose or path may exist, and only a few sorts of first reaction were searched.", "known_errors": "Such calculations failed our test of whether they predict a measured selectivity. A kinetic rule, which we fixed beforehand, turned their energies into a call of growth on one surface, on the other, or with no selectivity. It was right for 22 of 50 published cases (44%), where always saying “no selectivity” is right for 25. Of the 25 selective cases it got 6 and had 3 backwards, and it called 9 of the other 25 selective. Where all the functionals agreed it was right for 19 of 38. On 24 further cases it got 11, as does that same guess. This tests the slabs, the energies and that rule together, and says nothing of any one energy's accuracy. The simpler comparisons of rates that are given here weren't tested themselves, and neither they nor the methods' agreement should be read as a forecast of whether or where a film grows. Each surface is one small, ideal patch, which is taken to stay as it is. A rate is that of the most reactive site that was found, however scarce, so a face with few such sites can seem as reactive as one with many. Steps, grain boundaries, dirt, later reactions, the precursor's decomposition in the gas and the growth of nuclei are left out, so a ratio of first steps' rates isn't a film's selectivity. This method's transition states missed our check against measurements: r²SCAN+rVV10 put 18 of 19, mostly of small molecules on silicon and metals, lower against the gas than experiments do, and was off by 0.38 eV on average (76% of their mean size, or 3.7 decades in a rate at 250 °C), and rev-vdW-DF2 by 0.30 eV (59%). A second check judged r²SCAN+rVV10's mean errors by pass marks that we fixed beforehand. Its measurements are mostly of small molecules, and its desorptions mostly of weakly bound ones, near 200 K. The 55 free-energy barriers to desorption from metals were 22% off, mostly too high, which passes, but is no better than guessing one value for all (rev-vdW-DF2 was 30% off, mostly too low, and misses). Without Au and Ag r²SCAN+rVV10's error is 32%, which would miss. The 31 on bare oxides and graphite were 18% off, which passes (rev-vdW-DF2 was 29% off, and misses). The 20 prefactors of desorption were 1.5 decades off, mostly too high, which only just passes, but is no better than guessing one value for all. The 16 free-energy barriers to a first reaction on metals were 26% off, mostly too low, which misses (rev-vdW-DF2 was 26% off, mostly too low, and misses). The 14 free-energy barriers to a layer's decomposition on metals were 51% off, mostly too high, which misses, and is no better than guessing one value for all (rev-vdW-DF2 was 50% off, and misses). The worst was four times too high, in a perfect layer that left its fragments no free site, and 3 more layers gave no value. The 10 chances that a precursor reacts at a collision were 4.2 decades off, too high in 8, which misses, and is no better than guessing one value for all (rev-vdW-DF2 was 4.0 decades off, too high in 8, and misses). About half of those references are our estimates from the dose that saturates a face, whereas the calculation is for its best site. The 12 chances that H₂ or CH₄ reacts at a collision with a metal were 1.6 decades off, too high in 12, which passes (rev-vdW-DF2 was 1.0 decades off, too high in 10, and passes). The 43 full layers' densities were 27% off, which misses. On metals the outcome was right for 42 of 43 molecules that react on heating, and 18 of 27 that leave whole, which misses. Another 5 of its slowest cases hadn't ended. No rate was checked for a precursor of Mo, Ru or Hf, on a native oxide, or for any precursor on a layer. The SiO₂ slab isn't in its lowest form. The values here count from the slab as it was prepared, unless they say otherwise.", "definitions": "Energies are electronic ones, in eV, with no zero-point term. A binding energy, a top and a reaction energy count from the surface and the molecule apart, and are negative where they lie lower. A reaction's top is its highest saddle, or what stands in for one, and its products may lie higher still. Its barrier is that top above the whole molecule's bound state, as it's given. No barrier was searched between that state and the gas or a path's start, so the desorption barrier is taken as the binding's size. A reaction's values are those of the site where its path was followed, and its product may lie lower at another. A table of the fastest reaction's rates takes each method's own fastest at each temperature. A star marks what is bound to the surface, and ·H a molecule or ligand that has taken up a hydrogen.", "rates": {"about": "Rates are by transition-state theory, from each named method's energies on r²SCAN+rVV10's structures, with a value for each temperature. The spread is the range of the methods' logarithms. rev-vdW-DF2 and optB88-vdW are close kin, so their agreement shows little. Gases are ideal, with their translation, rigid rotation, symmetry number and spin. Calculated vibrations are r²SCAN+rVV10's harmonic ones, of the whole molecule and of the surface's light atoms that it engages. A small imaginary one counts as real, and any under 50 cm⁻¹ is raised to that. Estimated vibrations come from a rule of ours, which turns a gas's rigid motions into soft vibrations and is fitted to calculated ones, so their prefactors are only typical ones. On 919 calculated states, most of them outside that fit, it misses the free energy's thermal part by 12% on average (about 13-fold in a rate at 280 °C), and by far more with bulky ligands, so it's shifted to match a like calculated state where there is one. Every site is taken to cover 0.2 nm², to match the calculated one, to ignore its neighbours and to trap each molecule that strikes it while it's empty. Desorption follows from that by detailed balance. “At once” marks a constant over kT/h, about 10¹³ s⁻¹, where this theory fails and no spread is given. A reaction's rate is how fast an unreacted site is converted for good, if that were its only reaction. A product can fall back until its by-product leaves, or until a further step uses it up, which is assumed to take a second. Only the time that a site spends unreacted is counted, so a rate can exceed that step's. An H atom that splits off an arriving molecule on a metal is assumed not to return. The rate includes the wait for a molecule, so it can't exceed the collisions, and methods that all reach that limit may still differ on the barrier. Tunnelling, other conformers and a weakly bound molecule's free gliding are left out, so the spread isn't the whole error. These are single steps on an ideal face, and not rates of growth.", "celsius": [150, 250, 350], "pressures_Pa": {"precursor": 10}}, "surfaces": {"NiAl(110)": {"is": "bare NiAl(110)", "work_function_eV": {"r²SCAN+rVV10": 4.87}}, "SiO₂": {"is": "amorphous SiO₂ with 4.1 OH per nm²", "note": "This is one patch of 1.5 nm² of one glass, whose sites differ from each other and from other patches'. It has strained small rings, and hollows about 5 Å deep.", "slab's_band_edges_from_the_vacuum_eV": {"r²SCAN+rVV10": {"highest_filled": -8.15, "lowest_empty": -1.93}, "HSE06-D3(BJ)": {"highest_filled": -9.09, "lowest_empty": -1.75}}}}, "precursor_on_the_clean_surfaces": {"NiAl(110)": {"cell": "0.92 nm², 64 atoms before the gas, 3×3 k-points and 510 eV", "doubts": ["Some of these results are doubtful; see the notes after them."], "whole_molecule": {"held_by": "2 bonds between its N and the face's Al, 1 bond between its Hf and the face's Ni and 2 bonds between its Hf and the face's Al", "shortest_distances_Å": {"its N to the face's Al": 2.0, "its Hf to the face's Ni": 3.01, "its Hf to the face's Al": 3.26}, "its_most_stretched_bond": "Hf–N, by 17%", "bader_charge_of_the_bound_molecule_e": -0.5, "binding_energy_eV": {"r²SCAN+rVV10": -1.46, "rev-vdW-DF2": -1.26, "optB88-vdW": -1.45, "spread": "0.20 eV (14%)"}, "vibrations": "calculated", "desorption": {"log10_prefactor_per_second_at_250_C": 23.3, "log10_rate_constant_per_second": {"r²SCAN+rVV10": [7.8, 10.8, 12.8], "rev-vdW-DF2": [10.2, 12.7, "at once"], "optB88-vdW": [7.9, 10.8, 12.8], "spread": [2.4, null]}}}, "fastest_reaction_by_r²SCAN+rVV10_at_250_C": {"equation": "HfCp(NMe₂)₃ → C₁₁H₂₂HfN₃* + H*, by C–H scission", "doubts": ["Some of these results are doubtful; see the notes after them."], "sort": "scission of one of its C–H bonds", "lengths_at_its_top_Å": {"C–H, parting": 1.47}, "bader_charge_of_the_gas's_atoms_at_its_end_e": -1.28, "reaction_energy_eV": {"r²SCAN+rVV10": -1.11, "rev-vdW-DF2": -0.82, "optB88-vdW": -0.92, "spread": "0.29 eV (26%)"}, "vibrations": "calculated", "log10_prefactor_per_second_at_250_C": 15.4, "notes_on_the_results": {"doubts": ["By r²SCAN+rVV10 at 250 °C its H could return within a second, so its rate holds only if that H is carried off.", "Its reaction energy is that of a lower form of the product, to which no way was calculated."]}}, "other_reactions": [{"equation": "HfCp(NMe₂)₃ → Hf(C₅H₅)(NMe₂)₂* + NMe₂*", "doubts": ["Some of these results are doubtful; see the notes after them."], "r²SCAN+rVV10": {"reaction_energy_eV": -1.18}, "notes_on_the_results": {"doubts": ["At 250 °C its product mostly falls back.", "Its saddle is very loose, or another motion's.", "On its path the molecule comes near its periodic image, so the values include that contact."]}}, {"equation": "HfCp(NMe₂)₃ → Hf(NMe₂)₃* + C₅H₅*", "doubts": ["Its top is the highest structure on the lowest way through all that DFT's search calculated, and may be no true saddle.", "Some of these results are doubtful; see the notes after them."], "r²SCAN+rVV10": {"reaction_energy_eV": -1.33}, "notes_on_the_results": {"doubts": ["At 250 °C its product mostly falls back.", "On its path the molecule comes near its periodic image, so the values include that contact.", "Its reaction energy is that of a lower form of the product, to which no way was calculated."]}}], "notes_on_the_results": {"doubts": ["The bound molecule comes within 2.5 Å of its periodic image, so its energy includes that contact."]}}, "SiO₂": {"cell": "1.45 nm², 101 atoms before the gas, 1×1 k-points and 540 eV", "doubts": ["Some of these results are doubtful; see the notes after them."], "whole_molecule": {"held_by": "1 hydrogen bond between its N and the face's H", "shortest_distances_Å": {"its N to the face's H": 1.6}, "its_most_stretched_bond": "Hf–N, by 5%", "bader_charge_of_the_bound_molecule_e": 0.15, "binding_energy_eV": {"r²SCAN+rVV10": -1.3, "rev-vdW-DF2": -1.15, "optB88-vdW": -1.51, "HSE06-D3(BJ)": -1.37, "ωB97M-V": -1.32, "spread": "0.36 eV (28%)"}, "vibrations": "calculated", "desorption": {"log10_prefactor_per_second_at_250_C": 20.6, "log10_rate_constant_per_second": {"r²SCAN+rVV10": [6.2, 9.0, 10.9], "rev-vdW-DF2": [8.0, 10.4, 12.0], "optB88-vdW": [6.9, 9.1], "HSE06-D3(BJ)": [5.4, 8.3, 10.3], "ωB97M-V": [6.0, 8.8, 10.7]}}}, "fastest_reaction_by_r²SCAN+rVV10_at_250_C": {"equation": "O–H* + HfCp(NMe₂)₃ → O–Hf(C₅H₅)(NMe₂)₂* + HNMe₂", "sort": "exchange of its NMe₂ with the face's O–H", "lengths_at_its_top_Å": {"O–H, parting": 1.85, "H–N, forming": 1.02, "Hf–O, forming": 2.92}, "reaction_energy_with_the_by_product_in_the_gas_eV": {"r²SCAN+rVV10": -1.74, "rev-vdW-DF2": -1.66, "optB88-vdW": -1.95, "ωB97M-V": -1.85}, "desorption_barrier_of_the_by_product_eV": {"r²SCAN+rVV10": 0.58, "rev-vdW-DF2": 0.46, "optB88-vdW": 0.57, "HSE06-D3(BJ)": 0.44, "ωB97M-V": 0.62, "spread": "0.18 eV (31%)"}, "vibrations": "calculated"}, "other_reactions": [{"equation": "O–H* + HfCp(NMe₂)₃ → O–Hf(NMe₂)₃* + CpH", "doubts": ["Some of these results are doubtful; see the notes after them."], "r²SCAN+rVV10": {"reaction_energy_with_the_by_product_in_the_gas_eV": -0.67}, "notes_on_the_results": {"doubts": ["Another proposed path, which might be lower, came to nothing in DFT."]}}], "notes_on_the_results": {"doubts": ["One of its paths starts from a minimum at about -1.8 eV in r²SCAN+rVV10, which lies below the bound molecule but wasn't counted as whole. A molecule that settles there is held more firmly, and may face higher barriers, than is given."]}}}, "comparison": {"about": "These are calculated steps on ideal slabs, and no forecast of whether or where a film grows, even where the methods agree. A rule that we built on such steps called 22 of 50 published cases of selective deposition rightly (44%), where always saying “no selectivity” gets 25. What follows comes from the same states as the rates above. The precursor's uptake is how often an empty site gains it for at least a second. Where the bound molecule stays that long, every collision is assumed to count, less any that a calculated saddle before that state turns back. Otherwise it's the collisions times the chance of its likeliest reaction that leaves its central atom there. It has a range where a product can fall back or carry that atom off, or where the whole molecule, if it ignored its neighbours, would fill most sites but leaves within a second, as the further step that uses that state up takes a second or no time. Where r²SCAN+rVV10 has a by-product leave within that second, its calculated exit is the further step, and gives no range.", "log10_of_the_precursor's_uptake_on_NiAl(110)_over_that_on_SiO₂": {"r²SCAN+rVV10": ["-5.0 to -0.9", "-5.6 to -2.6", "-5.9 to -3.7"], "rev-vdW-DF2": ["-7.8 to -3.3", "-7.8 to -4.6", "-7.8 to -5.3"], "optB88-vdW": ["-6.9 to -1.1", "-7.1 to -2.8", "-7.2 to -3.9"], "spread": [2.8, 2.2]}, "at_250_C": "By r²SCAN+rVV10, on NiAl(110) the precursor is taken up by reacting (HfCp(NMe₂)₃ → C₁₁H₂₂HfN₃* + H*, by C–H scission), at about 10^-2 s⁻¹, or at about 10^2 s⁻¹ if the product of another path (HfCp(NMe₂)₃ → Hf(C₅H₅)(NMe₂)₂* + NMe₂*), which can fall back, is used up at once. On NiAl(110) that holds only if the H that it loses doesn't return, which is unlikely unless it reacts further, as the step is uphill in free energy even with that H gone as H₂. On SiO₂ the precursor is taken up by reacting (O–H* + HfCp(NMe₂)₃ → O–Hf(C₅H₅)(NMe₂)₂* + HNMe₂), at about 10^4 s⁻¹. Its calculated uptake is at least tenfold faster on SiO₂ by all 3 methods."}, "run_times": {"about": "Measured hours of all the calculations that this pair draws on, most of which other records share. A card is a GPU.", "programs": ["dft", "dft", "PET-MAD-S 1.6.0", "dft-python", "simple-dftd3 1.7"], "r²SCAN+rVV10": {"core_hours": 870.64, "card_hours": 0.39}, "rev-vdW-DF2": {"core_hours": 39.74}, "optB88-vdW": {"core_hours": 34.16}, "HSE06-D3(BJ)": {"core_hours": 2.48, "card_hours": 0.08}, "ωB97M-V": {"core_hours": 16.42, "card_hours": 0.17}, "searches, and other runs": {"core_hours": 186.3, "card_hours": 0.08}}}